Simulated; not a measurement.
{"series": "Capture at the (-1/-2) level of B_Si in SiGe, ordered as zinc blende (the real alloy is random), alone and with a neighbouring defect", "what_changes": "the neighbour", "about": "These values are gathered from the members' own records, and the series may have further members that aren't given here. A pair of members is compared in the methods that have both. The methods disagree on it if two put it in opposite orders, each by more than any stated margin, and it's otherwise too close to tell if one is within that margin. Signs are counted likewise. A percentage is null where the mean size is within the margin. Agreement between methods doesn't show that they're right.", "quantities": [{"quantity": "the level above the valence band, in eV", "methods_and_checks": ["DFT, in supercells of 120 to 224 sites, with the screened hybrid HSE06, r²SCAN with 1/ε∞ of exact exchange (DD-r²SCAN), the middle-range hybrid HISS and plain r²SCAN. Each has its own band edges and its own curves, along the line between the two charges' minima. A small v is a vacancy. HSE06's levels passed their lab check, missing 55 measured ones, mostly in Si, Ge and GaN, by 0.13 eV on average (10% of the gap), while HISS's and r²SCAN's failed it. HSE06's differences within a host missed by 0.14 eV, nearly their own mean size, its only three in oxides were about 0.4 eV too shallow, and no gate oxide or silicon nitride was checked."], "members": [{"member": "B_Si–v_Ge", "note": "Its own record has further notes. The search for starts, in HSE06 or r²SCAN, met a state well under its own lowest B_Si–v_Ge(-1), at this charge or another, in which the host had rearranged further or another defect had formed. That state wasn't taken as a start. The search for starts, in HSE06 or r²SCAN, met a state well under its own lowest B_Si–v_Ge(-2), at this charge or another, in which the host had rearranged further or another defect had formed. That state wasn't taken as a start.", "HSE06": 0.99, "DD-r²SCAN": 0.93, "HISS": 1.12, "r²SCAN": 0.77}, {"member": "B_Si–v_Si", "note": "Its own record has further notes.", "HSE06": 0.82, "HISS": 1.11, "r²SCAN": 0.59}], "agreement": {"margin": 0.03, "all methods": {"on_each_member's_sign": {"agree": 2, "disagree": 0}, "on_each_pair's_order": {"agree": 0, "disagree": 0, "too_close_to_tell": 1}}, "HISS against HSE06": {"on_each_member's_sign": {"agree": 2, "disagree": 0}, "on_each_pair's_order": {"agree": 0, "disagree": 0, "too_close_to_tell": 1}, "mean_difference": 0.21, "mean_absolute_difference_as_percent_of_the_mean_size": 23.2, "mean_absolute_difference_in_changes_between_members_as_percent_of_their_mean_size": 94.1}, "r²SCAN against HSE06": {"on_each_member's_sign": {"agree": 2, "disagree": 0}, "on_each_pair's_order": {"agree": 1, "disagree": 0}, "mean_difference": -0.225, "mean_absolute_difference_as_percent_of_the_mean_size": 24.9, "mean_absolute_difference_in_changes_between_members_as_percent_of_their_mean_size": 5.9}}}, {"quantity": "the mean of the two charges' relaxation energies, in eV", "methods_and_checks": ["DFT, in supercells of 120 to 224 sites, with the screened hybrid HSE06, r²SCAN with 1/ε∞ of exact exchange (DD-r²SCAN), the middle-range hybrid HISS and plain r²SCAN. Each has its own band edges and its own curves, along the line between the two charges' minima. A small v is a vacancy. These missed their lab check: 20 in HSE06, mostly in GaN, were too large by 0.17 eV on average (53% of their mean), as an offset and not a factor, though changes within a host were good to 28%."], "members": [{"member": "B_Si–v_Ge", "note": "Its own record has further notes.", "HSE06": 0.19, "DD-r²SCAN": 0.18, "HISS": 0.22}, {"member": "B_Si–v_Si", "note": "Its own record has further notes.", "HSE06": 0.18, "r²SCAN": 0.1}]}, {"quantity": "the classical barrier to capturing an electron, in eV, where the level is in the gap and the curves give one under 2.5", "methods_and_checks": ["DFT, in supercells of 120 to 224 sites, with the screened hybrid HSE06, r²SCAN with 1/ε∞ of exact exchange (DD-r²SCAN), the middle-range hybrid HISS and plain r²SCAN. Each has its own band edges and its own curves, along the line between the two charges' minima. A small v is a vacancy. These missed their lab check: half of 16 in HSE06 were 0.12 to 2.3 eV where the measured activation energy is under 0.09, so a high one doesn't show that the real capture is slow."], "members": [{"member": "B_Si–v_Ge", "note": "Its own record has further notes.", "HSE06": 0.01, "DD-r²SCAN": 0.0, "HISS": 0.0}, {"member": "B_Si–v_Si", "note": "Its own record has further notes."}]}]}